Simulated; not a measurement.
{"film": "amorphous LaAlO₃", "guest": "Pb", "charge": "+2", "method": "Plane-wave PAW DFT in our DFT code, at Γ, in fixed periodic cells with one added atom of the guest. Many starts were proposed by a learned potential, and r²SCAN found every structure here, with a cutoff of 330 eV, coarse grids and a held total spin. Energies are single points at those structures, with a free spin and the program's search for lower electronic states, in r²SCAN, r²SCAN+rVV10 and PBEsol at 570 eV, and in HSE06 and DD-PBE0 at 510 eV. (The cutoffs are smooth, and the program's warnings quote their upper ends, 10% higher.) Another method may prefer another site, spin or path than r²SCAN's. DD-PBE0 is PBE0 with 1/ε∞ of exact exchange, here 0.29. A full shell with a wide gap was tested for a magnetic state only in r²SCAN. There is no spin–orbit coupling, and no thermal or zero-point term. A cell's highest filled and lowest empty Kohn–Sham levels are given where they lie at the guest, shifted for its images, which can put them outside the gap.", "cells": "The film is modelled by 6 periodic cells, with no surface, which were chosen from 8 for a low energy and a wide gap. First the learned potential PET-MAD-S 1.6 quenched them from the melt at a median rate of about 60 K/ps, with springs to keep hot anions from pairing. r²SCAN, in an earlier build of our DFT code, then aged each by keeping whichever of over 100 local disturbances lowered it, and r²SCAN+rVV10 relaxed it to zero stress. This record uses 2 of them.", "check_against_measurements": "This film and charge haven't been checked. In the method's main check, which it missed, singly charged ions' barriers in SiO₂ and As₂Se₃ were about a quarter too low. Six looser comparisons were from 56% too low to 31% too high, and four disputed or doubtful measurements were missed by factors of 2 to 9.", "known_errors": "Cells' barriers scatter by a median 21% of their mean. A missed chain leaves a barrier too high, and a missed site too low. Searched twice as hard from another seed, 11 barriers under 2.8 eV moved by a mean of 7% (37% at worst). Higher ones are usually too high: 11 moved by a mean of 12% (39% at worst), mostly downwards. The RPA, at r²SCAN's structures, differed from 113 full shells' barriers by a mean of 4%, and VASP's r²SCAN from 14 barriers by 1%. In cells four times as large, 9 barriers at charge +1 moved by a mean of 1.4%, and 3 other saddles weren't found again. Real films have rarer and deeper traps, and other defects, than a few small cells do.", "film_alone": {"atoms_in_a_cell": {"Al": 21, "La": 21, "O": 63}, "density_g_per_cm3": 4.99, "r²SCAN_permittivity_at_Γ_as_a_median_of_three_cells": {"static": 16.14, "optical": 3.48}, "gap_at_Γ_eV": {"r²SCAN": 4.15, "r²SCAN+rVV10": 4.06, "PBEsol": 3.61, "HSE06": 5.2, "DD-PBE0": 6.3}}, "definitions": "A cell's barrier is the highest top on the lowest chain of hops found that takes the guest from its lowest site to a site at least 10 Å away, and counts from the lowest site. The search, in r²SCAN, pulled the guest from the low sites in many directions, ran elastic bands between some of them, converged the saddles that mattered, and relaxed to both sides of each. The other methods were run only at the first site and r²SCAN's one or two highest tops, so they can miss their own highest. It's that atom's own barrier, with no field and no other defect. The charge is the whole cell's, and the barrier has no correction for its images. The film's strain energy is that of its atoms as they stand, with the guest taken away, over the untouched film. Its lasting change compares the last site with the first, each emptied and relaxed. Two of the film's atoms count as bonded up to 0.33 Å over their covalent radii's sum, unless both are Si, Ge, B or P and they share two or more N, O or C neighbours. A bond is listed as broken or made only if their distance also changes by over 0.5 Å, and a metal's contacts with metals, Si or Ge aren't listed.", "this_charge's_mean_energy_over_the_stablest_at_mid-gap_eV": {"r²SCAN": 0.0, "HSE06": 0.0}, "mean_barrier_eV": {"r²SCAN": 3.25, "r²SCAN+rVV10": 3.25, "PBEsol": 2.95, "HSE06": 3.25, "DD-PBE0": 3.3}, "methods_spread_percent_of_r²SCAN's": 11, "methods_agree_on_the_cells'_order": true, "rates": {"about": "log₁₀ of the rate a second of such a move, from each method's mean barrier, with an assumed prefactor of 10¹³ a second, no field, and the film and the charge unchanged. An error of 0.2 eV is 1.5 powers of ten at 400 °C.", "100 °C": {"r²SCAN": -30.9, "r²SCAN+rVV10": -30.9, "PBEsol": -26.8, "HSE06": -30.9, "DD-PBE0": -31.6, "r²SCAN's_slowest_and_fastest_cells": [-36.3, -25.5]}, "400 °C": {"r²SCAN": -11.3, "r²SCAN+rVV10": -11.3, "PBEsol": -9.1, "HSE06": -11.3, "DD-PBE0": -11.7, "r²SCAN's_slowest_and_fastest_cells": [-14.3, -8.3]}}, "by_cell": {"cell 1": {"search": "5 paths that a learned potential proposed, 232 pulls and 10 bands met 91 sites and 19 converged saddles, in 12,188 force calls, of which the last 4,730 gained little or nothing.", "barrier_eV": {"r²SCAN": 3.65, "r²SCAN+rVV10": 3.67, "PBEsol": 3.17, "HSE06": 3.61, "DD-PBE0": 3.68}, "r²SCAN": {"lowest_site": {"film's_bonds_changed": {"broken": {"Al–O": 2, "La–O": 10}, "made": {"La–O": 14}}, "neighbours_Å": "O 2.24, O 2.36, O 2.58, O 2.58, O 2.62", "guest's_Bader_charge_e": 1.31, "cell's_moment_μB": 0, "highest_filled_level": {"over_the_film's_valence_edge_eV": -0.25, "share_on_the_guest": 0.14}, "lowest_empty_level": {"over_the_film's_valence_edge_eV": 3.65, "share_on_the_guest": 0.32}, "film's_strain_energy_eV": 2.71, "atoms_within_3.6_Å_of_the_guest_xyz": "O -0.52 -1.78 -1.26; O 0.16 -0.71 2.24; O -0.84 2.10 1.24; O -2.58 0.00 -0.02; O -0.88 1.11 -2.20; Al 1.76 -1.45 2.20; O 2.06 -2.32 0.73; O 1.12 2.78 -1.24; Al 0.60 1.91 -2.70; La 1.32 2.47 1.86; La -2.17 2.65 -0.53; O 2.10 0.95 -2.64; O 2.89 -0.10 2.03; La -2.48 -0.66 -2.51; Al -1.39 -3.22 -0.77"}, "highest_top": {"distance_from_the_lowest_site_Å": 11.4, "film's_bonds_changed_since_then": {"broken": {"La–O": 19}, "made": {"Al–O": 3, "La–O": 15}}, "neighbours_Å": "O 2.18, O 2.31, O 2.58, O 2.67, La 3.08, La 3.20", "guest's_Bader_charge_e": 1.27, "cell's_moment_μB": 0, "highest_filled_level": {"over_the_film's_valence_edge_eV": -0.09, "share_on_the_guest": 0.17}, "lowest_empty_level": {"over_the_film's_valence_edge_eV": 3.16, "share_on_the_guest": 0.34}, "film's_strain_energy_eV": 5.16, "atoms_within_3.6_Å_of_the_guest_xyz": "O -0.43 0.93 -1.92; O 1.62 1.37 0.90; O -1.80 1.84 0.01; O 0.46 -2.48 -0.87; O 0.63 -1.81 1.96; O -2.49 -0.92 -0.77; Al -2.29 0.72 -1.43; La -1.21 -2.75 0.66; O 2.31 -0.31 -2.11; La 3.08 -0.86 -0.08; La 2.05 2.24 -1.76; La -0.19 2.15 2.76"}, "hops": [{"top_eV": 3.36, "neighbours_at_the_top_Å": "O 2.21, O 2.29, O 2.41, O 2.66, La 3.06", "next_site_eV": 3.04, "neighbours_there_Å": "O 2.22, O 2.26, O 2.36, La 3.24", "guest_moves_Å": 3.3, "film's_largest_move_Å": 2.1}, {"top_eV": 3.22, "neighbours_at_the_top_Å": "O 2.18, O 2.30, O 2.35, La 3.23", "next_site_eV": 1.5, "neighbours_there_Å": "O 2.16, O 2.44, O 2.46, O 2.59, O 2.67, La 3.13", "guest_moves_Å": 1.0, "film's_largest_move_Å": 2.4, "lesser_sites_passed": 2}, {"top_eV": 3.62, "neighbours_at_the_top_Å": "O 2.23, O 2.28, O 2.49, O 2.57, La 3.18", "next_site_eV": 2.13, "neighbours_there_Å": "O 2.18, O 2.34, O 2.39, O 2.42, La 3.11", "guest_moves_Å": 4.2, "film's_largest_move_Å": 2.6, "lesser_sites_passed": 2}, {"top_eV": 3.59, "neighbours_at_the_top_Å": "O 2.19, O 2.29, O 2.29, O 2.67, La 2.99", "next_site_eV": 3.39, "neighbours_there_Å": "O 2.16, O 2.33, O 2.50, O 2.66, La 3.08", "guest_moves_Å": 3.5, "film's_largest_move_Å": 2.2, "lesser_sites_passed": 2}, {"top_eV": 3.65, "neighbours_at_the_top_Å": "O 2.18, O 2.31, O 2.58, O 2.67, La 3.08, La 3.20", "next_site_eV": 2.21, "neighbours_there_Å": "O 2.23, O 2.38, O 2.55, O 2.63, O 2.71, Al 2.80", "guest_moves_Å": 2.2, "film's_largest_move_Å": 1.3}], "film's_bonds_changed_at_the_end": {"broken": {"La–O": 14}, "made": {"Al–O": 1, "La–O": 11}}, "lasting_change_in_the_film_eV": -0.44}}, "cell 2": {"search": "4 paths that a learned potential proposed, 287 pulls and 12 bands met 137 sites and 38 converged saddles, in 14,634 force calls, of which the last 4,891 gained little or nothing.", "barrier_eV": {"r²SCAN": 2.85, "r²SCAN+rVV10": 2.83, "PBEsol": 2.74, "HSE06": 2.89, "DD-PBE0": 2.92}, "r²SCAN": {"lowest_site": {"film's_bonds_changed": {"broken": {"Al–O": 3, "La–O": 13}, "made": {"Al–O": 5, "La–O": 12}}, "neighbours_Å": "O 2.18, O 2.35, O 2.59", "guest's_Bader_charge_e": 1.3, "cell's_moment_μB": 0, "film's_strain_energy_eV": 3.19, "atoms_within_3.6_Å_of_the_guest_xyz": "O -0.24 -2.04 -0.72; O -0.24 -0.90 2.16; O -2.51 0.38 0.51; O 2.67 -0.52 0.63; Al 0.34 0.59 2.97; O -0.63 1.88 -2.32; O 1.56 1.54 2.21; Al -2.14 1.87 1.32; O -1.05 1.68 2.69; Al 2.94 1.12 1.24; O -1.29 3.13 0.38; O 2.89 2.08 -0.20"}, "highest_top": {"distance_from_the_lowest_site_Å": 5.9, "film's_bonds_changed_since_then": {"broken": {"Al–O": 5, "La–O": 18}, "made": {"Al–O": 3, "La–O": 19}}, "neighbours_Å": "O 2.25, O 2.31, O 2.33, O 2.69", "guest's_Bader_charge_e": 1.31, "cell's_moment_μB": 0, "highest_filled_level": {"over_the_film's_valence_edge_eV": -0.01, "share_on_the_guest": 0.14}, "lowest_empty_level": {"over_the_film's_valence_edge_eV": 3.18, "share_on_the_guest": 0.39}, "film's_strain_energy_eV": 4.78, "atoms_within_3.6_Å_of_the_guest_xyz": "O 0.37 2.07 0.78; O -1.46 1.04 -1.45; O -0.39 -0.29 2.28; O 1.25 -2.38 -0.08; Al 0.04 1.49 2.43; O -1.30 -1.62 -2.11; O 1.97 0.25 -2.52; Al -1.62 -0.05 -2.82; La 1.18 -1.96 -2.35; La 0.63 2.23 -2.32; La -0.87 -3.13 1.09; O 2.37 1.24 2.37"}, "hops": [{"top_eV": 2.69, "neighbours_at_the_top_Å": "O 2.30, O 2.35, O 2.41, O 2.68, O 2.71, La 3.23", "next_site_eV": 0.51, "neighbours_there_Å": "O 2.28, O 2.28, O 2.59", "guest_moves_Å": 4.7, "film's_largest_move_Å": 2.8, "lesser_sites_passed": 4}, {"top_eV": 2.55, "top_is": "the highest point of a pull or a band, as no saddle converged", "neighbours_at_the_top_Å": "O 2.12, O 2.17, O 2.29, Al 2.58", "next_site_eV": 0.96, "neighbours_there_Å": "O 2.30, O 2.38, O 2.47, O 2.58", "guest_moves_Å": 0.6, "film's_largest_move_Å": 2.1, "lesser_sites_passed": 1}, {"top_eV": 2.85, "neighbours_at_the_top_Å": "O 2.25, O 2.31, O 2.33, O 2.69", "next_site_eV": 0.42, "neighbours_there_Å": "O 2.18, O 2.27, O 2.37, O 2.54, O 2.71", "guest_moves_Å": 3.6, "film's_largest_move_Å": 2.4, "lesser_sites_passed": 4}, {"top_eV": 1.64, "neighbours_at_the_top_Å": "O 2.16, O 2.35, O 2.40, O 2.51, La 3.46", "next_site_eV": 0.63, "neighbours_there_Å": "O 2.13, O 2.30, O 2.37, La 3.39", "guest_moves_Å": 0.1, "film's_largest_move_Å": 1.4, "lesser_sites_passed": 2}, {"top_eV": 2.83, "neighbours_at_the_top_Å": "O 2.16, O 2.25, O 2.26", "next_site_eV": 1.25, "neighbours_there_Å": "O 2.25, O 2.33, O 2.34, O 2.50", "guest_moves_Å": 4.4, "film's_largest_move_Å": 2.1, "lesser_sites_passed": 4}, {"top_eV": 2.42, "neighbours_at_the_top_Å": "O 2.19, O 2.24, O 2.28, La 3.41", "next_site_eV": 2.13, "neighbours_there_Å": "O 2.22, O 2.23, O 2.28, O 2.69, La 3.17", "guest_moves_Å": 1.9, "film's_largest_move_Å": 1.7}], "film's_bonds_changed_at_the_end": {"broken": {"Al–O": 6, "La–O": 14}, "made": {"Al–O": 4, "La–O": 13}}, "lasting_change_in_the_film_eV": -0.17}}}, "run_times": ["further relaxations at one charge, in r²SCAN at the searches' cutoff, in our DFT code, 2 runs (106 atoms): 76 to 94 s each on one H100.", "a stretch of the search for hops, in r²SCAN at the searches' cutoff, in our DFT code, 4 runs (106 atoms): 353 to 1,185 s each on one H100.", "searches for saddles and their ends with a learned potential, and not DFT, 4 runs (106 atoms): 307 to 513 s each on one shared H100.", "saddles from proposed paths, in r²SCAN at the searches' cutoff, in our DFT code, 2 runs (106 atoms): 111 to 131 s each on one H100.", "single points in r²SCAN, with the search for lower states, in our DFT code, 8 runs (105 to 106 atoms): 64 to 579 s each on 8 vCPUs (AMD EPYC 9755).", "single points in r²SCAN, then r²SCAN+rVV10, then PBEsol, with the search for lower states, in our DFT code, 6 runs (106 atoms): 104 to 166 s each on 8 vCPUs (AMD EPYC 9755).", "single points in HSE06, then DD-PBE0, with the search for lower states, in our DFT code, 6 runs (106 atoms): 16 to 23 s each on one H100.", "relaxations of the film with the guest taken out, in r²SCAN at the searches' cutoff, in our DFT code, 2 runs (105 atoms): 445 to 484 s each on 4 vCPUs (AMD EPYC 9755)."]}